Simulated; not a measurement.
{"step": "PH3* → PH2* + H*", "face": "IrSi(011)", "about": "Part of a network of reactions for the thermal atomic layer deposition of IrSi on itself. The slab was cut from the crystal at rev-vdW-DF2's lattice (a = 5.556, b = 3.295, c = 6.265 Å), and is 7.4 Å thick, with its lowest 50% of atoms held and Si outermost. In rev-vdW-DF2 it had the lowest surface energy, by only 1 to 3%, of 38 endings of 9 low-index faces that aren't polar, each in its smallest cell, at chemical potentials midway between those of the film's equilibria with its two neighbouring solids. In rev-vdW-DF2's tests of this slab with Cl, CO and an adatom, a finer k-mesh than the energies' moved an energy of adsorption by up to 0.03 eV (1.6%), and more held layers by 0.07 eV (4.1%), where the percentages are of those energies' mean size.", "method": "Plane-wave PAW DFT in our DFT code. rev-vdW-DF2 made the structures and vibrations, from starts that learned potentials proposed, and r²SCAN+rVV10, optB88-vdW and RPBE are single points on those structures. optB88-vdW is close kin to rev-vdW-DF2, so their agreement shows little, and RPBE has no dispersion, so it binds large fragments too weakly. A star marks what is adsorbed. Each fragment is alone in its cell on a clean face, where a film that grows is crowded and rough. Energies are electronic, with no zero-point energy unless they say so. The slab is Ir48Si48, with its lowest 48 atoms held, in a cell of 1.57 nm² by 22.5 Å, with a dipole correction. Its k-mesh is 2×2 shifted for structures and 2×2 shifted for energies, which are extrapolated from a Gaussian smearing of 0.2 eV. Each energy had a search for lower electronic states. rev-vdW-DF2's also tested for a magnet, and the other methods have spin only where it found one. Wavenumbers are with the slab held still, so by the reduced mass the stretch of a bond to one of its atoms is too low, by up to about half where that atom is much the lighter. Reactants and products are each at their lowest found, and apart, from runs that aren't among those timed here. Free molecules and solids were relaxed in rev-vdW-DF2 too, in cells and meshes of their own, and each method has one cutoff for them and the slab. Atoms count as bonded within 1.22 times the sum of their covalent radii plus 0.1 Å, and hollows of different stacking aren't told apart.", "search": "The learned potential PET-MAD began 18 scans and 40 guesses with the bonds half made, and refined the lowest, which it also tried at 24 other places. Another learned potential climbed from 32 copies of the lowest tops. DFT tried 2 of the lowest paths, and a lower one may exist. Moves between sites and conformers are taken to be faster than the step. One calculator jumped between all these structures, which is the likely cause of any warning on its trajectory's energy.", "known_errors": ["Against 15 barriers of small molecules on Ru, Rh, Ir and NiAl, derived from measurements (three are those of functionals that match molecular beams, one of them RPBE), the mean absolute error was 0.41 eV (46% of the mean size) in rev-vdW-DF2, 0.50 (55%) in r²SCAN+rVV10, 0.35 (39%) in optB88-vdW and 0.16 (18%) in RPBE. On average rev-vdW-DF2 put the 7 from the gas 0.56 eV (77%) too low, the 5 splittings on the surface 0.29 eV (31%) too low and the 3 recombinations 0.28 eV (22%) too high. In rev-vdW-DF2, 29 differences between them of over 0.2 eV (0.87 on average) were 58% off, and 86% had the right sign. So rev-vdW-DF2 missed our pass mark (0.2 eV and 25%, with differences under 50% off and 85% right in sign). RPBE met it. Trends between faces are barely tested. No measured case had a halogen, a precursor or a large ligand, or was on Mo or a silicide.", "A random 162 steps were searched again on PET-MAD alone, about three times as hard and from another seed. In rev-vdW-DF2 its top was over 0.1 eV lower (about 14% of a typical barrier) in 24, and that much higher in 11. Only 10 of the lower ones were converged saddles that lead to the products, and those were at most 0.5 eV lower.", "As a test of the program alone, VASP made r²SCAN+rVV10 single points on the same structures for 1099 steps of smaller fragments without spin. Its barriers differed from our DFT code's by a mean 0.004 eV (0.6% of their mean size), and by at most 0.03."], "outcome": "The top is a saddle that was converged on DFT's forces, with a negative curvature along its mode. DFT relaxations from its two sides gave the structures before and after it. Those could stop at 0.05 eV/Å, so either may be a shelf and no true minimum.", "top_above_the_reactants_eV": {"rev-vdW-DF2": 0.27, "r²SCAN+rVV10": 0.26, "optB88-vdW": 0.33, "RPBE": 0.31, "range": "0.07 eV, 24% of their mean size (0.07 eV without RPBE)"}, "top_above_the_free_molecule_eV": {"rev-vdW-DF2": -0.97, "r²SCAN+rVV10": -1.21, "optB88-vdW": -0.86, "RPBE": -0.35, "range": "0.86 eV, 101% of their mean size (0.35 eV without RPBE)", "signs": "agree"}, "reaction_energy_eV": {"rev-vdW-DF2": -0.6, "r²SCAN+rVV10": -0.74, "optB88-vdW": -0.5, "RPBE": -0.55, "range": "0.24 eV, 40% of their mean size (0.24 eV without RPBE)", "signs": "agree"}, "rates": {"about": "By transition-state theory, at kT/h over the highest in free energy of the top and the two sides, with no tunnelling, diffusion or count of equivalent paths. Where two fragments meet, a constant is per site, and is to be multiplied by both coverages. The adsorbate's atoms vibrate harmonically on a rigid slab, with imaginary modes and those under 50 cm⁻¹ raised to that, which understates the entropy of what is loosely bound.", "°C": [200, 300, 400], "forward": {"rev-vdW-DF2_zero_point_change_to_the_top_eV": -0.06, "rev-vdW-DF2_prefactor_over_the_top_at_300_°C_per_s": "1.9e+12", "log10_rate_constant_per_s": {"rev-vdW-DF2": [10.1, 10.5, 10.8], "r²SCAN+rVV10": [10.2, 10.6, 10.8], "optB88-vdW": [9.4, 10.0, 10.3], "RPBE": [9.7, 10.2, 10.5], "range": [0.8, 0.6, 0.5], "range_without_RPBE": [0.8, 0.6, 0.5]}}, "backward": {"rev-vdW-DF2_zero_point_change_to_the_top_eV": -0.01, "rev-vdW-DF2_prefactor_over_the_top_at_300_°C_per_s": "4.2e+12", "log10_rate_constant_per_s": {"rev-vdW-DF2": [3.4, 5.0, 6.2], "r²SCAN+rVV10": [2.1, 3.9, 5.2], "optB88-vdW": [3.9, 5.4, 6.5], "RPBE": [3.6, 5.2, 6.3], "range": [1.8, 1.5, 1.3], "range_without_RPBE": [1.8, 1.5, 1.3]}}, "from_the_gas": {"about": "Of an ideal gas that is trapped at every collision, and then either leaves or takes this step, on 15 sites a nm².", "collisions_per_site_and_s_at_10_Pa": [14000.0, 13000.0, 12000.0], "log10_chance_per_collision": {"rev-vdW-DF2": [0.0, 0.0, 0.0], "r²SCAN+rVV10": [0.0, 0.0, 0.0], "optB88-vdW": [0.0, 0.0, 0.0], "RPBE": [-0.9, -1.4, -1.7], "range": [0.9, 1.4, 1.7], "range_without_RPBE": [0.0, 0.0, 0.0]}}}, "in_rev-vdW-DF2": {"apart": {"PH3*": "P to 1 Ir", "H*": "H to 1 Ir", "PH2*": "P to 2 Ir"}, "along_the_path": {"before": {"eV_against_the_top_on_the_structures_mesh": -0.27, "parting_P1–H2_Å": 1.42, "bonded": "P to 1 Ir"}, "top": {"eV_against_the_top_on_the_structures_mesh": 0.0, "parting_P1–H2_Å": 1.54, "bonded": "P to 2 Ir; H to 1 Ir"}, "after": {"eV_against_the_top_on_the_structures_mesh": -0.32, "parting_P1–H2_Å": 2.58, "bonded": "P to 2 Ir; H to 1 Ir"}}, "at_the_top": {"bonds_to_the_slab_Å": {"P1–Ir(s)": [2.27, 2.46], "H2–Ir(s)": [1.92]}, "own_bonds_Å": {"P1–H2": 1.54, "P1–H3": 1.43, "P1–H4": 1.42}, "bader_charge_e": 0.25, "bader_charges_e": {"P1": 1.36, "H2": -0.22, "H3": -0.44, "H4": -0.45}, "work_function_eV": {"clean": 4.95, "with_it": 4.52}, "d_band_centre_of_the_bonded_atoms_when_clean_eV": -2.11, "largest_move_of_a_slab_atom_Å": 0.25, "wavenumbers_cm-1": "38 133 305 344 498 560 848 1014 1067 1587 2273 2349", "structure_Å": "P1 0.00 0.00 1.41; H2 0.81 -1.31 1.50; H3 -0.93 -0.43 2.40; H4 0.83 0.84 2.19; Ir(s) -0.82 0.72 -0.58; Ir(s) 1.23 -1.19 -0.37"}}, "notes": ["No barrier was sought between the gas and its adsorbed state."], "doubts": ["Some of these results are doubtful; see the notes after them."], "notes_on_the_results": {"doubts": ["On a rigid slab the saddle has no imaginary mode, so its lowest one is left out of the rates."]}, "run_times": ["a search for a fragment's poses with the learned potential PET-MAD (100 atoms): 119 s on 16 vCPUs (AMD EPYC).", "a search for a step's saddles with the learned potential PET-MAD (100 atoms): 706 s on 16 vCPUs (AMD EPYC).", "rev-vdW-DF2 search for a saddle and its ends in our DFT code, with the learned potential PET-MAD choosing the steps (100 atoms): 950 s on 16 vCPUs (Intel Xeon).", "rev-vdW-DF2 relaxation of a slab in our DFT code (96 atoms): 55 s on 16 vCPUs (AMD EPYC).", "rev-vdW-DF2 single point on a slab in our DFT code, with a search for lower electronic states, 3 runs (96 to 100 atoms): 24 to 433 s each on 16 vCPUs (AMD EPYC, Intel Xeon).", "r²SCAN+rVV10 single point on a slab in our DFT code, with a search for lower electronic states, 2 runs (96 to 100 atoms): 126 to 164 s each on 16 vCPUs (AMD EPYC).", "optB88-vdW single point on a slab in our DFT code, with a search for lower electronic states, 2 runs (96 to 100 atoms): 24 to 32 s each on 16 vCPUs (AMD EPYC).", "RPBE single point on a slab in our DFT code, with a search for lower electronic states, 2 runs (96 to 100 atoms): 22 to 116 s each on 16 vCPUs (AMD EPYC, Intel Xeon).", "searches for saddles and their ends with a learned potential, and not DFT (100 atoms): 7 s on one shared H100.", "rev-vdW-DF2 force constants of an adsorbate by finite differences in our DFT code (100 atoms): 351 s on 16 vCPUs (AMD EPYC)."]}